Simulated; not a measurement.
{"formula": "BiPtSe", "space_group": "P3m1", "property": "optical response and colour of a metal", "method": {"name": "r²SCAN", "program": "dft", "known_error": "In our tests on 21 metals, its reflectance near 633 nm missed the measured one by 4 percentage points in the median, but by 19 to 28 in copper, TiN and AuAl₂, and in an earlier test by 38 in VN."}, "notes": ["The spectrum is that of independent particles, without local fields or spin–orbit coupling. The free electrons' damping isn't calculated, but taken as 0.1 eV. The transitions between bands are smeared by 0.1 eV, and their lifetimes, which would smooth peaks and dips, are left out.", "A reflectance is a flat surface's at normal incidence, and the colour is that of its mirror reflection in daylight. They and ε are means over polarisations. The film is free-standing and has that mean ε, and the sunlight is AM1.5G. The sphere is far smaller than the wavelength, and a value for a range is a mean over photon energy. The dip is the lowest clear local minimum from 390 to 750 nm, and its place is only rough.", "The lowest plasmon is taken as the first energy at which ε₁ rises through zero with an ε₂ under 2, or under 5 if that zero is sharp. The strongest peak of energy loss can lie far higher. Over 8 eV ε₁ often grazes zero, so the plasmon can be many eV wide, and another zero could have counted. Its energy hasn't been tested against measurement."], "values": {"unscreened_plasma_energy_of_free_electrons_eV": 5.55, "least_unscreened_plasma_energy_over_polarisations_eV": 4.53, "polarisation_of_plasmon_and_onset": "across c", "lowest_plasmon_eV": 9.28, "interband_onset_eV": null, "reflectance_percent": {"450 nm": 61, "550 nm": 52, "633 nm": 52, "650 nm": 52}, "permittivity_at_633_nm": {"ε1": 0.91, "ε2": 18}, "dip_in_reflectance": {"wavelength_nm": 570, "reflectance_percent": 51}, "interband_ε2": {"0.5 eV": 32, "0.75 eV": 28, "1 eV": 22, "1.25 eV": 20, "1.5 eV": 25, "2 eV": 18, "3 eV": 13, "5 eV": 7.4}, "colour_CIELAB": {"L*": 78, "a*": 1, "b*": -7, "C*": 7}, "sunlight_absorbed_by_an_opaque_piece_percent": 40, "daylight_through_a_10_nm_film_percent": 22, "width_of_hyperbolic_range_eV": 0.0, "absorption_of_a_small_sphere_in_water_um2_per_um3": {"400 to 700 nm": 14, "700 to 1350 nm": 5.9}, "mean_interband_ε2_from_800_to_2500_nm": 25}, "structure": {"cell": {"a": 4.001, "c": 5.097}, "sites": [["Bi", "1a", 0, 0, 0], ["Pt", "1b", "1/3", "2/3", 0.2895], ["Se", "1c", "2/3", "1/3", 0.5202]], "relaxed_in": "r²SCAN", "starting_structure": "a calculated one from the Alexandria database"}, "ground_state": {"method": "r²SCAN", "program": "dft", "energy_above_hull_meV_per_atom": 57, "magnetic_order": "none"}, "notes_on_the_results": {"notes": ["The free electrons' plasma energy is 5.55 eV (6.0 across c and 4.5 along c). The plasmon is given for light polarised across c, where the crystal conducts best. That polarisation's ε₁ first rises through zero at 2.16 eV, but with an ε₂ of 19 that is too damped to count as a plasmon. The lowest zero that is sharp, or has little loss, is the plasmon at 9.28 eV.", "Up to 8 eV, the mean ε₂ of the transitions between bands has local peaks of 35 at 0.6 eV, 24 at 2.5 eV and 7.7 at 4.9 eV. For light polarised across c, the ε₂ of the transitions between bands is already over 1 at 0.3 eV, the lowest energy that is looked at, so no onset is given. A clear window, in which it stays under 1 just above the plasmon, is looked for only where the plasmon lies under 5 eV.", "At 633 nm, by axis, ε is −2.1 + 19i across c and 6.9 + 16i along c. Depending on the polarisation, it reflects 55% across c and 45% along c, a contrast of 10 points.", "Between 0.5 and 5 eV, a small sphere of it in water absorbs with its most prominent peak at 4.28 eV, where its cross-section for each volume is 75 μm² per μm³ and ε is −2.9 + 5.6i for the polarisation that absorbs most. The sphere's plasmon needs ε₁ near −3.5 and a small ε₂.", "From 0.91 eV to 1.54 eV, ε₁ is negative for one polarisation and positive for another, and that is the widest of several such stretches. But to count as hyperbolic it has to be larger in size than ε₂ in both, and no such range is 0.05 eV wide. Within that stretch it comes nearest at 1.27 eV, where ε is −7.5 + 21i across c and 7.1 + 22i along c.", "The remaining notes are on the crystal's structure and ground state.", "The crystal lies 57 meV per atom above another structure of this formula, one from the Materials Project in space group P2_13."]}, "run_times": {"this_property": ["r²SCAN single point with independent-particle optics (3 atoms, 972 k-points, 51 bands, k·p interpolation between the k-points): 32 s on 4 vCPUs (AMD EPYC)."]}}